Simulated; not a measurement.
{"material": "monolayer SnS on TiN(110)", "family": "contacts to monolayer semiconductors", "design": {"channel": "SnS", "contact": "TiN", "face": "(110)"}, "system": "monolayer SnS on TiN(110)", "channel": "SnS", "contact": "TiN", "contact_structure": "rock salt", "contact_face": "(110)", "method": "One unstrained sheet on a slab of the contact, relaxed in r²SCAN+rVV10 by our DFT code, with 0.1 eV of Gaussian smearing, from a structure that the learned potential PET-MAD had chosen and relaxed. The Fermi level and the electrostatic potential are from r²SCAN+rVV10 single points in our DFT code. The work of separation is from r²SCAN+rVV10 single points on the whole and its two parts, in our DFT code. The free sheet's HSE06 band edges, from our DFT code, with corrections for spin–orbit coupling and the k-mesh from r²SCAN+rVV10 in VASP 6.6.1 (our patched build), are placed by the electrostatic potential at the sheet's innermost atoms. The values are the cells' weighted mean.", "check_against_measurements": {"summary": "Against published spectra of 18 monolayers on clean conductors (such as those of Bruix et al.), hole barriers were 0.20 eV off (root mean square, and 0.64 at worst), and the change from one channel to another 0.13 eV off, while three monolayer transistors' electron barriers (Xing et al. and Liu et al.) were 0.16 to 0.63 eV under the calculated ones. The change from one contact to another is much less sure: in those spectra it was 0.23 eV off, no better than predicting no change (0.20), and in devices, mostly of thicker flakes that were calculated as one sheet, it was 0.34 eV off against 0.42, a gain that rests on one laboratory's series, with only 5 of 14 large calculated changes measured at half their size or more. One more measured contact gave no result, as its relaxation didn't settle. A later comparison, with one spectrum each of MoSSe, WSSe, PtTe₂, phosphorene, arsenene and PbI₂ (such as that of Sakano et al.), was worse: their hole barriers were 0.38 eV off (0.73 for phosphorene), and a change of channel 0.41 eV, against 0.73 for predicting none. Beyond those, only the dichalcogenides of Mo and W, PtSe₂, InSe and GaSe were compared. The other properties, the metallic compounds and most of the other contacts weren't.", "properties": {"electron barrier": {"bar": "missed, with an error of 0.23 eV in a change of contact in spectra, against 0.20 for predicting no change, though it met the bar in devices and, over all the spectra, for a change of channel", "least_change_taken_as_resolved": "0.45 eV"}, "hole barrier": {"bar": "missed, with an error of 0.23 eV in a change of contact in spectra, against 0.20 for predicting no change, though it met the bar in devices and, over all the spectra, for a change of channel", "least_change_taken_as_resolved": "0.45 eV"}}, "failed": {"a barrier's change between two contacts, against spectra": "an error in a change of 0.23 eV, against a bar of 0.40 and 0.20 for predicting no change, though it beat that against devices"}}, "limits": "This is an ideal, clean and static contact to an undoped sheet, unlike a metal that is evaporated straight onto one. The free sheet's edges are moved rigidly, which leaves out the contact's screening of the gap and the mixing of their states. Barriers read from transistors can be far lower. Only pure Fe, Co and Ni have spin, and no charge density wave is looked for, though a contact's free top layer can relax into one. The sheet can shift one thin slab's work function by up to about 0.3 eV.", "caution": "Some of these results are doubtful; see the notes after them.", "definitions": "The electron barrier is the sheet's conduction edge less the Fermi level, and the hole barrier the Fermi level less its valence edge. The spacing is between the two facing planes of atoms. Each element of the sheet's lower face counts as a plane of its own, and the spacing is to the mean height of whichever lies lower. The work of separation parts the two without letting either relax.", "free_sheet": {"structure": "puckered", "lattice_A": [3.959, 4.351], "ionisation_energy_eV": 5.134, "electron_affinity_eV": 2.996}, "values": {"electron_barrier_eV": 1.248, "hole_barrier_eV": 0.889, "work_function_of_slab_underside_eV": 3.046, "vacuum_level_change_on_adding_sheet_eV": 1.935, "rigid_work_of_separation_J_per_m2": 3.578, "spacing_between_outer_planes_A": 1.991}, "cells": [{"contact_thickness": "6 planes", "contact_strains": [0.0298, -0.006], "area_A2": 51.68, "weight": 0.5, "values": {"electron_barrier_eV": 1.24, "hole_barrier_eV": 0.898, "work_function_of_slab_underside_eV": 2.994, "vacuum_level_change_on_adding_sheet_eV": 1.971, "rigid_work_of_separation_J_per_m2": 3.54, "spacing_between_outer_planes_A": 1.993}, "largest_force_eV_per_A": 0.012, "structure_from_learned_potential": {"cell_A": [[0.0, 4.351, 0.0], [-11.878, 0.0, 0.0], [0.0, 0.0, 26.868]], "symbols": ["Sn", "Sn", "S", "S", "Sn", "Sn", "S", "S", "Sn", "Sn", "S", "S", "Ti", "Ti", "Ti", "Ti", "N", "N", "N", "N", "Ti", "Ti", "Ti", "Ti", "N", "N", "N", "N", "Ti", "Ti", "Ti", "Ti", "N", "N", "N", "N", "Ti", "Ti", "Ti", "Ti", "N", "N", "N", "N", "Ti", "Ti", "Ti", "Ti", "N", "N", "N", "N", "Ti", "Ti", "Ti", "Ti", "N", "N", "N", "N"], "positions_A": [[-12.174, 2.252, 16.803], [-10.388, 5.433, 19.549], [-12.399, 3.894, 19.868], [-10.391, 4.318, 16.327], [-8.611, 2.254, 16.807], [-6.428, 5.378, 19.126], [-8.383, 3.888, 19.861], [-7.082, 4.335, 16.344], [-4.457, 2.242, 16.009], [-2.472, 5.381, 19.13], [-4.451, 3.856, 19.581], [-1.822, 4.337, 16.343], [-0.026, 0.011, 14.374], [-3.006, 0.004, 14.301], [-5.905, 0.005, 14.301], [-8.889, 0.012, 14.372], [-8.88, 2.176, 14.444], [-0.03, 2.176, 14.444], [-2.992, 2.164, 14.312], [-5.917, 2.163, 14.312], [-10.396, 2.179, 13.044], [-1.493, 2.174, 13.006], [-4.456, 2.17, 12.89], [-7.422, 2.174, 13.007], [-7.411, 4.348, 12.93], [-10.393, 4.352, 12.957], [-1.497, 4.348, 12.929], [-4.454, 4.345, 12.883], [-8.908, 4.351, 11.45], [0.0, 4.351, 11.45], [-2.97, 4.351, 11.45], [-5.939, 4.351, 11.45], [-5.939, 2.175, 11.428], [-8.908, 2.175, 11.428], [0.0, 2.175, 11.428], [-2.97, 2.175, 11.428], [-7.424, 2.175, 9.923], [-10.393, 2.175, 9.923], [-1.485, 2.175, 9.923], [-4.454, 2.175, 9.923], [-4.454, 0.0, 9.948], [-7.424, 0.0, 9.948], [-10.393, 0.0, 9.948], [-1.485, 0.0, 9.948], [-5.939, 4.351, 8.36], [-8.908, 4.351, 8.36], [0.0, 4.351, 8.36], [-2.97, 4.351, 8.36], [-2.97, 2.175, 8.428], [-5.939, 2.175, 8.428], [-8.908, 2.175, 8.428], [0.0, 2.175, 8.428], [-4.454, 2.175, 7.145], [-7.424, 2.175, 7.145], [-10.393, 2.175, 7.145], [-1.485, 2.175, 7.145], [-1.485, 4.351, 7.0], [-4.454, 4.351, 7.0], [-7.424, 4.351, 7.0], [-10.393, 4.351, 7.0]]}, "structure_after_dft": {"cell_A": [[0.0, 4.351, 0.0], [-11.878, 0.0, 0.0], [0.0, 0.0, 26.868]], "symbols": ["Sn", "Sn", "S", "S", "Sn", "Sn", "S", "S", "Sn", "Sn", "S", "S", "Ti", "Ti", "Ti", "Ti", "N", "N", "N", "N", "Ti", "Ti", "Ti", "Ti", "N", "N", "N", "N", "Ti", "Ti", "Ti", "Ti", "N", "N", "N", "N", "Ti", "Ti", "Ti", "Ti", "N", "N", "N", "N", "Ti", "Ti", "Ti", "Ti", "N", "N", "N", "N", "Ti", "Ti", "Ti", "Ti", "N", "N", "N", "N"], "positions_A": [[-12.155, 2.262, 16.799], [-10.394, 5.593, 19.539], [-12.378, 4.006, 19.814], [-10.393, 4.309, 16.313], [-8.632, 2.263, 16.798], [-6.434, 5.419, 19.032], [-8.41, 4.005, 19.813], [-7.081, 4.319, 16.351], [-4.454, 2.28, 16.044], [-2.477, 5.42, 19.032], [-4.455, 3.893, 19.459], [-1.827, 4.319, 16.351], [-0.001, 0.004, 14.356], [-2.986, 0.011, 14.298], [-5.922, 0.011, 14.298], [-8.907, 0.004, 14.357], [-8.878, 2.174, 14.415], [-0.03, 2.174, 14.415], [-3.01, 2.166, 14.313], [-5.898, 2.166, 14.313], [-10.393, 2.177, 13.021], [-1.494, 2.177, 13.004], [-4.454, 2.173, 12.872], [-7.414, 2.177, 13.004], [-7.411, 4.351, 12.942], [-10.393, 4.352, 12.952], [-1.497, 4.351, 12.942], [-4.454, 4.352, 12.898], [-8.908, 4.351, 11.464], [0.0, 4.351, 11.464], [-2.97, 4.351, 11.464], [-5.939, 4.351, 11.464], [-5.939, 2.175, 11.438], [-8.908, 2.175, 11.438], [0.0, 2.175, 11.438], [-2.97, 2.175, 11.438], [-7.424, 2.175, 9.944], [-10.393, 2.175, 9.944], [-1.485, 2.175, 9.944], [-4.454, 2.175, 9.944], [-4.454, 0.0, 9.959], [-7.424, 0.0, 9.959], [-10.393, 0.0, 9.959], [-1.485, 0.0, 9.959], [-5.939, 4.351, 8.361], [-8.908, 4.351, 8.361], [0.0, 4.351, 8.361], [-2.97, 4.351, 8.361], [-2.97, 2.175, 8.45], [-5.939, 2.175, 8.45], [-8.908, 2.175, 8.45], [0.0, 2.175, 8.45], [-4.454, 2.175, 7.149], [-7.424, 2.175, 7.149], [-10.393, 2.175, 7.149], [-1.485, 2.175, 7.149], [-1.485, 4.351, 7.026], [-4.454, 4.351, 7.026], [-7.424, 4.351, 7.026], [-10.393, 4.351, 7.026]]}}, {"contact_thickness": "7 planes", "contact_strains": [0.0298, -0.006], "area_A2": 51.68, "weight": 0.5, "values": {"electron_barrier_eV": 1.257, "hole_barrier_eV": 0.881, "work_function_of_slab_underside_eV": 3.098, "vacuum_level_change_on_adding_sheet_eV": 1.898, "rigid_work_of_separation_J_per_m2": 3.617, "spacing_between_outer_planes_A": 1.989}, "largest_force_eV_per_A": 0.018, "structure_from_learned_potential": {"cell_A": [[0.0, 4.351, 0.0], [-11.878, 0.0, 0.0], [0.0, 0.0, 28.366]], "symbols": ["Sn", "Sn", "S", "S", "Sn", "Sn", "S", "S", "Sn", "Sn", "S", "S", "Ti", "Ti", "Ti", "Ti", "N", "N", "N", "N", "Ti", "Ti", "Ti", "Ti", "N", "N", "N", "N", "Ti", "Ti", "Ti", "Ti", "N", "N", "N", "N", "Ti", "Ti", "Ti", "Ti", "N", "N", "N", "N", "Ti", "Ti", "Ti", "Ti", "N", "N", "N", "N", "Ti", "Ti", "Ti", "Ti", "N", "N", "N", "N", "Ti", "Ti", "Ti", "Ti", "N", "N", "N", "N"], "positions_A": [[-15.143, 2.249, 18.299], [-13.356, 5.436, 21.043], [-15.363, 3.893, 21.366], [-13.36, 4.316, 17.826], [-11.58, 2.254, 18.305], [-9.389, 5.375, 20.616], [-11.349, 3.89, 21.347], [-10.05, 4.335, 17.841], [-7.427, 2.246, 17.506], [-5.437, 5.375, 20.623], [-7.416, 3.848, 21.073], [-4.792, 4.334, 17.841], [0.02, 0.011, 15.872], [-2.995, 0.01, 15.873], [-5.975, 0.004, 15.798], [-8.875, 0.005, 15.799], [-8.886, 2.161, 15.808], [0.03, 2.173, 15.942], [-3.0, 2.174, 15.943], [-5.962, 2.164, 15.809], [-10.391, 2.173, 14.502], [-1.487, 2.178, 14.541], [-4.462, 2.174, 14.501], [-7.426, 2.17, 14.389], [-7.424, 4.346, 14.383], [-10.381, 4.347, 14.43], [-1.484, 4.351, 14.458], [-4.465, 4.348, 14.429], [-8.908, 4.351, 12.947], [0.0, 4.351, 12.947], [-2.97, 4.351, 12.947], [-5.939, 4.351, 12.947], [-5.939, 2.175, 12.92], [-8.908, 2.175, 12.92], [0.0, 2.175, 12.92], [-2.97, 2.175, 12.92], [-7.424, 2.175, 11.439], [-10.393, 2.175, 11.439], [-1.485, 2.175, 11.439], [-4.454, 2.175, 11.439], [-4.454, 0.0, 11.432], [-7.424, 0.0, 11.432], [-10.393, 0.0, 11.432], [-1.485, 0.0, 11.432], [-5.939, 4.351, 9.92], [-8.908, 4.351, 9.92], [0.0, 4.351, 9.92], [-2.97, 4.351, 9.92], [-2.97, 2.175, 9.953], [-5.939, 2.175, 9.953], [-8.908, 2.175, 9.953], [0.0, 2.175, 9.953], [-4.454, 2.175, 8.36], [-7.424, 2.175, 8.36], [-10.393, 2.175, 8.36], [-1.485, 2.175, 8.36], [-1.485, 4.351, 8.426], [-4.454, 4.351, 8.426], [-7.424, 4.351, 8.426], [-10.393, 4.351, 8.426], [-2.97, 0.0, 7.144], [-5.939, 0.0, 7.144], [-8.908, 0.0, 7.144], [0.0, 0.0, 7.144], [0.0, 2.175, 7.0], [-2.97, 2.175, 7.0], [-5.939, 2.175, 7.0], [-8.908, 2.175, 7.0]]}, "structure_after_dft": {"cell_A": [[0.0, 4.351, 0.0], [-11.878, 0.0, 0.0], [0.0, 0.0, 28.366]], "symbols": ["Sn", "Sn", "S", "S", "Sn", "Sn", "S", "S", "Sn", "Sn", "S", "S", "Ti", "Ti", "Ti", "Ti", "N", "N", "N", "N", "Ti", "Ti", "Ti", "Ti", "N", "N", "N", "N", "Ti", "Ti", "Ti", "Ti", "N", "N", "N", "N", "Ti", "Ti", "Ti", "Ti", "N", "N", "N", "N", "Ti", "Ti", "Ti", "Ti", "N", "N", "N", "N", "Ti", "Ti", "Ti", "Ti", "N", "N", "N", "N", "Ti", "Ti", "Ti", "Ti", "N", "N", "N", "N"], "positions_A": [[-15.121, 2.251, 18.272], [-13.362, 5.609, 21.037], [-15.343, 4.018, 21.318], [-13.362, 4.309, 17.806], [-11.603, 2.252, 18.273], [-9.404, 5.432, 20.543], [-11.382, 4.018, 21.316], [-10.051, 4.32, 17.848], [-7.423, 2.267, 17.536], [-5.443, 5.433, 20.544], [-7.423, 3.905, 20.959], [-4.795, 4.32, 17.848], [0.001, 0.005, 15.854], [-2.97, 0.005, 15.854], [-5.958, 0.012, 15.805], [-8.889, 0.012, 15.805], [-8.865, 2.165, 15.808], [0.034, 2.173, 15.913], [-3.003, 2.173, 15.913], [-5.982, 2.165, 15.808], [-10.378, 2.176, 14.477], [-1.484, 2.177, 14.489], [-4.469, 2.176, 14.478], [-7.424, 2.172, 14.346], [-7.424, 4.351, 14.399], [-10.376, 4.351, 14.439], [-1.484, 4.353, 14.449], [-4.471, 4.351, 14.439], [-8.908, 4.351, 12.957], [0.0, 4.351, 12.957], [-2.97, 4.351, 12.957], [-5.939, 4.351, 12.957], [-5.939, 2.175, 12.925], [-8.908, 2.175, 12.925], [0.0, 2.175, 12.925], [-2.97, 2.175, 12.925], [-7.424, 2.175, 11.456], [-10.393, 2.175, 11.456], [-1.485, 2.175, 11.456], [-4.454, 2.175, 11.456], [-4.454, 0.0, 11.448], [-7.424, 0.0, 11.448], [-10.393, 0.0, 11.448], [-1.485, 0.0, 11.448], [-5.939, 4.351, 9.949], [-8.908, 4.351, 9.949], [0.0, 4.351, 9.949], [-2.97, 4.351, 9.949], [-2.97, 2.175, 9.97], [-5.939, 2.175, 9.97], [-8.908, 2.175, 9.97], [0.0, 2.175, 9.97], [-4.454, 2.175, 8.382], [-7.424, 2.175, 8.382], [-10.393, 2.175, 8.382], [-1.485, 2.175, 8.382], [-1.485, 4.351, 8.455], [-4.454, 4.351, 8.455], [-7.424, 4.351, 8.455], [-10.393, 4.351, 8.455], [-2.97, 0.0, 7.151], [-5.939, 0.0, 7.151], [-8.908, 0.0, 7.151], [0.0, 0.0, 7.151], [0.0, 2.175, 7.04], [-2.97, 2.175, 7.04], [-5.939, 2.175, 7.04], [-8.908, 2.175, 7.04]]}}], "notes_on_the_results": {"notes": ["in the first cell, the atoms of the sheet's second plane, which is its lowest when free, lie from 1.70 to 2.45 Å over the contact's top plane, and the barriers are means over places that differ by up to 0.06 eV", "in the second cell, the atoms of the sheet's second plane, which is its lowest when free, lie from 1.69 to 2.43 Å over the contact's top plane, and the barriers are means over places that differ by up to 0.06 eV", "a bond in the sheet has changed by over 10%, so the barriers only say where the free sheet's edges would lie"]}, "run_times": ["starting structure from the learned potential PET-MAD, 2 runs (60 to 68 atoms): 53 to 71 s each on 16 vCPUs (AMD EPYC).", "r²SCAN+rVV10 relaxation in our DFT code, 2 runs (60 to 68 atoms): 170 to 430 s each on 16 vCPUs (AMD EPYC, Intel Xeon).", "r²SCAN+rVV10 single point in our DFT code (60 atoms): 91 s on 16 vCPUs (AMD EPYC).", "r²SCAN+rVV10 single points on the whole and its two parts in our DFT code, 2 runs (60 to 68 atoms): 107 to 233 s each on 16 vCPUs (AMD EPYC, Intel Xeon).", "r²SCAN+rVV10 single point in our DFT code (68 atoms): 149 s on 60 vCPUs (Intel Xeon)."]}